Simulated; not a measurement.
{"film": "Al3Sc", "face": "Al₃Sc(111)", "precursor": "ScI3", "co_reactants": ["AlH(CH3)2"], "about": "A calculated cycle of thermal atomic layer deposition (ALD), in growth on one face of the film itself, so it says nothing of nucleation on another material. Its values are calculated, and use a measurement only where they say so. The precursor and the process may never have been tried, and volatility wasn't calculated. * marks an adsorbed species, (g) a gas and (s) a solid. Formulas show which atoms are joined, and no multiple bonds.", "caveat": "In rev-vdW-DF2's tests of this slab with Cl, CO and an adatom, a finer k-mesh than the energies' moved an energy of adsorption by up to 0.03 eV (2.3%), a wider cell (where the site was the same) by 0.04 eV (2.8%), and more held layers by 0.11 eV (7.6%), where the percentages are of those energies' mean size.", "series": ["Thermal ALD on Al₃Sc(111) with AlH(CH3)2, in which the metal's precursor changes", "Thermal ALD on Al₃Sc(111) from ScI3, in which the co-reactant changes", "Thermal ALD from ScI3 and AlH(CH3)2, in which the film or its face changes"], "conditions": "ScI3 at 10 Pa for 2 s, then AlH(CH3)2 at 100 Pa for 10 s, each followed by 5 s in vacuum. Single ScI3 units are in equilibrium with larger molecules, which are taken to land as such units with no barrier. Single AlH(CH3)2 units are in equilibrium with larger molecules, which are taken to land as such units with no barrier.", "method": {"slab": "The slab was cut from the crystal at rev-vdW-DF2's lattice (a = 4.094 Å), and is 7.3 Å thick, with its lowest 50% of atoms held and Al and Sc outermost. In rev-vdW-DF2 it had the lowest surface energy of 9 endings of 5 low-index faces that aren't polar, each in its smallest cell, at chemical potentials midway between those of the film's equilibria with its two neighbouring solids.", "dft": "Plane-wave PAW DFT in our DFT code. Each adsorbed fragment and each step was calculated alone on a slab about 11 to 14 Å wide. Learned potentials proposed poses and paths, and rev-vdW-DF2 gave the structures and the adsorbates' harmonic vibrations. r²SCAN+rVV10, optB88-vdW and RPBE are single points on those. optB88-vdW is close kin to rev-vdW-DF2, so their agreement shows little. RPBE has no dispersion, and can leave a molecule unbound on those structures, which acts as a false barrier to its landing, so its kinetics means little for bulky precursors.", "network": "The steps were listed by rule: the loss of each ligand, the scissions of small fragments, chosen transfers of H and of ligands, and the ways to volatile products. A step outside that list may be faster. A metal complex or silane that any of our cycles doses is taken only in the pose in which it lands, even where a step makes it on the face. Some have a form that is lower by 0.2 to about 2 eV, so such a step can be far too slow. No step here joins C* to C2*, which can matter. The co-reactant by itself runs on all this cycle's steps, which depend on the precursor's ligands, so its own deposit, and whether growth counts as self-limited, can differ greatly between cycles on one face.", "rates": "Harmonic transition-state theory, on the adsorbates' own modes less a saddle's lowest, with those under 50 cm⁻¹ raised to that, and ideal gases with their full entropy. There's no tunnelling, and equivalent paths count once. Diffusion and a molecule's landing in its adsorbed state are assumed to have no barrier. An atom joins or leaves a solid, with no barrier, as a bare adatom. On a flat face a lone one usually lies well above the solid, so the last ligand may leave more easily at a real step or island. A metal atom can also do so with one of the face's O, as at a kink, and in a further run with one halogen. Either can give etching, which may or may not be real. Where DFT's layers of a compound film's own elements, or of Al or Zn, gather into islands, atoms also pass straight between those and the solids, which can speed etching as well as growth, though a step's values are a lone adatom's. Other atoms first have to leave theirs.", "simulation": "Our own mean-field rate equations, with 15 sites a nm² and nothing fitted to measurements, ran from the clean face for up to 100 cycles. Residues can go on building up for thousands, so even a growth that isn't marked as still changing may later fall, or stop. By-products never return, one with a metal, Si or B but no C or H leaves no faster than its vapour pressure in that functional allows (where it isn't also a reactant, and the calculated solids and 100 Pa of O2 can make it up; RPBE's is often many powers of ten above the others', and can give false etching), and the face keeps its structure. In a cycle, residues stay on top and block the face, and a solid that their chemical potentials favour is only noted. The precursor was also run by itself, on the steps that all its cycles on this face share, and once more with its metal's carbides, nitrides, oxides and phosphides free to grow and one atomic layer of the film within reach. Any carbon of its own can also become graphite, with no barrier, in a third such run, and in no other. In those three its own O, and its N except on a nitride, are crowded as its other fragments are. No other solid has a surface of its own, so the model can miss the growth of an oxide that ends a real window. The cycles ended sooner only where they repeated exactly, or were very slow to integrate. Any others are marked as still changing if their deposit varied by over 5% plus 0.005 atoms a nm² in the last 30, unless they swing. A swing's mean can depend on the time steps. The metal and each calculated compound of the film's two elements can grow, with no barrier to nucleation or to mixing, though a bare metal atom reaches a compound only through its pure solid, and one atomic layer of the earlier film can react in each cycle, or in the whole of a reactant's run by itself. Many windows rest on that depth. Bare foreign adatoms that are under 1e-20 a site name no solid, unless the face also holds islands of them, or bare carbon chains.", "crowding": "A fragment's binding weakens as in DFT's layers of it, or of one with the same two or more atoms other than H, and steeply beyond the densest, which a small cell can make too sharp for a large ligand. Any other, and NH3, is raised by the layer's spreading pressure times its van der Waals footprint, and if it's volatile by at most its binding. Any attraction in DFT's layers is left out, unless single atoms gather into islands. A gas with a calculated vapour pressure counts as volatile above 1e-4 Pa, a sharp switch that can itself start or stop the growth. Only this cycle's own layers lend their curves, so another cycle on this face may crowd the same fragment differently. A molecule that may lie on top of the layer takes almost no room, so one that evaporates slowly can pile up past a layer. A metal complex's saddle is raised as its reactants are, and any other by the mean of its two sides. There are no hydrogen bonds between unlike species, so NH3 and H2O are hindered too much. In 5678 of our rev-vdW-DF2 calculations of a fragment or a saddle in a layer of another, made after this rule was chosen, the mean rise was 0.52 eV, and 0.80 eV by this rule, whose mean error was 0.50 eV (77% of the rises' mean size). 40% of those layers were of O, CO, Cl or F, and 75% on pure metals. A full layer can jam, since a step's products need their whole size in it, which can give a false lack of growth. Growth can be very sensitive to those sizes: making one residue 7% smaller cut one cycle's a hundredfold, and giving fragments that differ only in H their own sizes, in place of one, moved some onsets by over 200 K, in several functionals alike. The model also assumes that H crowds only H, that bare metal atoms crowd only each other, that a co-reactant's own O, N, halogen, Si, B, Al or Zn species crowd only each other (but for O beside a halide or oxide precursor), and that all the rest crowd each other. In DFT's layers those groups do crowd each other. The assumption stands in for a real layer's defects and for reactions on top of it, so the groups' amounts can add up to more than a real face holds. One further run has a single group."}, "checks_against_measurements": ["This model missed our pass mark against published processes (70% of each outcome right, and temperatures within 50 K, better than guessing their median and 75% in order). So did an earlier version, whose cases guided its changes. It ran at its own doses, on flat faces, and is fitted to no case, but wasn't built blind to any. Growth counted, self-limited or not, at any temperature that the paper tried, unless one foreign solid stayed favoured. The figures are rev-vdW-DF2's. Its new cases are too few for a pass. Of 6 processes that grew the metal, it grew it in 3, but all of those are just old cases with one more dose. In 6 that grew an oxide or a nitride, it grew no metal, but nothing else either. For 7 precursors, its temperatures of decomposition were a mean 219 K from the published ones (42% of the absolute temperature; +162 K with its sign), or 120 K (23%; +40 K) if their carbon can become graphite, against 85 K for guessing their median. Many of the published ones are only upper bounds, and one is disputed. On the old cases, which are no test of the changes, it grew the metal in 19 of the 24 that did (RPBE in 4, and rev-vdW-DF2 in 2 if every adsorbate crowds every other), and wrongly in 3 of the 11 that didn't. It was off by 78 K (16%; +58 K) in 18 lowest reported temperatures of growth, against 47 K for guessing, and by 267 K (50%; +255 K) in 8 of decomposition, or 126 K (24%; +37 K) with graphite, against 86 K. Temperatures outside 50 to 650 °C count as those ends, and without graphite 9 of the 15 precursors didn't decompose below 650 °C. Most of the processes that grew the metal burn the ligands of Ru, Rh or Ir, and none confirms the model's growth from a chloride, or of a silicide or an aluminide.", "Against the tabulated enthalpies of 26 whole reactions of 12 precursors (halides, carbonyls and RuO₄), for each molecule of precursor, the mean absolute error was 1.57 eV (47% of the mean size) in rev-vdW-DF2, 1.59 (47%) in r²SCAN+rVV10, 1.94 (57%) in optB88-vdW and 1.76 (52%) in RPBE. Every one was too far uphill in every method, so the methods' spread doesn't show this error. VASP repeated three of them in all but RPBE, and was a further 0.05 to 0.36 eV uphill (2% to 13% of the error). In rev-vdW-DF2, 93 differences between them of over 0.3 eV (5.1 on average) were 15% off, and 95% had the right sign. So rev-vdW-DF2 missed our pass mark (0.5 eV and 15%). For 3 that burn two precursors' ligands, the mean absolute error was 5.53 eV (8.9% of the mean size) in rev-vdW-DF2, 4.46 (7.1%) in r²SCAN+rVV10, 5.67 (9.1%) in optB88-vdW and 4.88 (7.8%) in RPBE. So rev-vdW-DF2 missed our pass mark (the same).", "Against 15 barriers of small molecules on Ru, Rh, Ir and NiAl, derived from measurements (three are those of functionals that match molecular beams, one of them RPBE), the mean absolute error was 0.41 eV (46% of the mean size) in rev-vdW-DF2, 0.50 (55%) in r²SCAN+rVV10, 0.35 (39%) in optB88-vdW and 0.16 (18%) in RPBE. On average rev-vdW-DF2 put the 7 from the gas 0.56 eV (77%) too low, the 5 splittings on the surface 0.29 eV (31%) too low and the 3 recombinations 0.28 eV (22%) too high. In rev-vdW-DF2, 29 differences between them of over 0.2 eV (0.87 on average) were 58% off, and 86% had the right sign. So rev-vdW-DF2 missed our pass mark (0.2 eV and 25%, with differences under 50% off and 85% right in sign). RPBE met it. Trends between faces are barely tested. No measured case had a halogen, a precursor or a large ligand, or was on Mo or a silicide.", "Against 9 binding energies of H, O and small molecules on Ru, Rh and Ir, derived from measurements, the mean absolute error was 0.33 eV (29% of the mean size) in rev-vdW-DF2, 0.49 (43%) in r²SCAN+rVV10, 0.33 (29%) in optB88-vdW and 0.29 (25%) in RPBE. In rev-vdW-DF2, all of them were too strong. RPBE's error is mostly that of NH₃ and two alkanes, which it binds too weakly or not at all. In rev-vdW-DF2, 7 differences between them of over 0.2 eV (0.61 on average) were 25% off, and 100% had the right sign. So rev-vdW-DF2 missed our pass mark (0.2 eV and 25%, with differences under 50% off and 85% right in sign). Trends between faces are barely tested. No measured case had a halogen, a precursor or a large ligand, or was on Mo or a compound."], "this_network": {"fragments": 48, "steps": {"with a saddle": 66, "with no saddle on their lowest proposed path": 9, "with an estimated top": 4, "dropped, since a fragment of theirs falls apart by itself": 1}, "layers": 10}, "how_steps_are_given": "Each functional's list is the reaction energy and the barrier (electronic, in eV), and log10 of the rate constant per second at 200, 300 and 400 °C. All are for the bare face, and count from reactants that lie apart, so crowding changes them. A rate is the constant times each reactant's coverage, and a landing's is for one site at its dose's pressure. The bonds and the prefactor are rev-vdW-DF2's, and the prefactor goes with the electronic barrier at 300 °C. The lists of fastest steps rank only scissions, chosen transfers and desorption, and not additions or most other reverse steps, which may be faster.", "cycle": {"simulation": "rev-vdW-DF2's at 200 °C", "outcome": "the cycles deposit an excess of the co-reactant's metal, off the film's composition, with solid C favoured; the co-reactant by itself, from the clean face, goes on depositing its own metal", "its last cycle's balance for each Sc atom, to two figures, without traces but with side reactions, which an endless supply of gas can make huge": "21 [AlH(CH3)2]2(g) + 13000 AlH(CH3)2(g) + 0.54 [ScI3]2(g) → Al3Sc(s) + 4400 Al(s) + 8700 Al(CH3)3(g) + 3 Al(CH3)2I(g) + 0.18 AlH2(CH3)(g) + 0.076 ScI3(g) + 4.3 C2H4(g) + 2.4 C2H2(g) + 6500 H2(g) + 41 CH4(g)", "route": "One closed route along that cycle's net flows, for one unit of Al3Sc. Others run beside it, so its net reaction needn't be the balance.", "net": {"reaction": "12 AlH(CH3)2(g) + 1/2 [ScI3]2(g) → Al3Sc(s) + 6 Al(CH3)3(g) + 3 Al(CH3)2I(g) + 6 H2(g)", "electronic energy, and free energy at 200, 300 and 400 °C with each gas at 1 bar, in eV": {"rev-vdW-DF2": [-5.59, -5.68, -5.76, -5.83], "r²SCAN+rVV10": [-6.08, -6.18, -6.26, -6.33], "optB88-vdW": [-4.96, -5.06, -5.13, -5.2], "RPBE": [-5.06, -5.15, -5.23, -5.3]}, "agreement": "The functionals agree on the sign at 300 °C, where they differ by up to 1.13 eV, or 20% of its mean size.", "by_other_methods": {"about": "Enthalpy at 298 K, partly from measurement. The gases and the solid's free atoms are in each method, in Gaussians, with rev-vdW-DF2's vibrations. The atoms condense by their elements' measured enthalpies of sublimation (CRC Handbook, 2000), and a compound forms from its elements in rev-vdW-DF2. It has no spin–orbit coupling, whose lowering of a heavy atom would put deposition further downhill. No rate or simulation uses it. Against the tabulated enthalpies of 12 reductions of gaseous halides and oxides by H₂, the mean absolute error was 0.46 eV (20% of the mean size) in ωB97M-V, 0.55 (23%) in ωB97M(2) and 0.35 (15%) in CCSD(T). So ωB97M-V missed our pass mark (0.5 eV and 15%). On the 26 reactions by which the slabs' methods were checked, the mean absolute error was 0.72 eV (21% of the mean size) in ωB97M-V, 0.85 (25%) in ωB97M(2) and 0.32 (9.4%) in CCSD(T). On the 3 that burn ligands, the mean absolute error was 1.68 eV (2.7% of the mean size) in ωB97M-V, 1.68 (2.7%) in ωB97M(2) and 0.32 (2.1%) in CCSD(T) (on the 1 that gave a value). No scored case had Rh or Ir.", "enthalpy_at_25_°C_eV": {"CCSD(T)": -5.4, "ωB97M-V": -5.45, "ωB97M(2)": -5.26}}}, "doses": [{"dose": "ScI3", "sum": "1/2 [ScI3]2(g) → ScI3*", "steps": [{"step": "[ScI3]2(g) → 2 ScI3*", "times": "1/2", "rev-vdW-DF2": [-5.33, 0.0, 3.4, 3.4, 3.1], "r²SCAN+rVV10": [-5.44, 0.0, 3.4, 3.4, 3.3], "optB88-vdW": [-5.37, 0.0, 3.4, 3.4, 3.2], "RPBE": [-3.04, 0.0, 3.3, 1.7, 0.0]}]}, {"dose": "AlH(CH3)2", "sum": "12 AlH(CH3)2(g) + ScI3* → Al3Sc(s) + 6 Al(CH3)3(g) + 3 Al(CH3)2I(g) + 6 H2(g)", "steps": [{"step": "AlH(CH3)2(g) → AlH(CH3)2*", "times": "12", "rev-vdW-DF2": [-1.62, 0.0, 3.7, 4.8, 4.9], "r²SCAN+rVV10": [-1.81, 0.0, 2.7, 4.1, 4.8], "optB88-vdW": [-1.59, 0.0, 3.6, 4.7, 4.9], "RPBE": [-0.89, 0.0, 4.6, 5.0, 4.9]}, {"step": "AlH(CH3)2* → Al(CH3)2* + H*", "times": "9", "rev-vdW-DF2": [-0.3, 0.0, 12.9, 12.8, 12.8], "r²SCAN+rVV10": [-0.33, 0.0, 12.9, 12.8, 12.8], "optB88-vdW": [-0.31, 0.01, 12.8, 12.8, 12.8], "RPBE": [-0.32, 0.0, 12.9, 12.8, 12.8], "bonds_at_the_saddle": "Al–H 2.07 Å", "log10_prefactor": 12.8}, {"step": "AlH(CH3)2* → AlH(CH3)* + CH3*", "times": "3", "rev-vdW-DF2": [-0.2, 0.45, 7.7, 8.6, 9.2], "r²SCAN+rVV10": [-0.18, 0.53, 6.8, 7.9, 8.6], "optB88-vdW": [-0.2, 0.42, 8.0, 8.8, 9.4], "RPBE": [-0.15, 0.44, 7.8, 8.7, 9.3], "bonds_at_the_saddle": "Al–C 2.63 Å", "log10_prefactor": 12.5}, {"step": "ScI3* → ScI2* + I*", "rev-vdW-DF2": [0.64, 0.69, 5.0, 6.3, 7.2], "r²SCAN+rVV10": [0.64, 0.75, 4.4, 5.8, 6.8], "optB88-vdW": [0.68, 0.71, 4.9, 6.2, 7.1], "RPBE": [0.59, 0.66, 5.3, 6.6, 7.4], "bonds_at_the_saddle": "Sc–I 4.48 Å", "log10_prefactor": 12.4}, {"step": "AlH(CH3)* → Al(CH3)* + H*", "times": "3", "note": "Its lowest proposed path had no saddle. Any further barrier is the height of a pose on that path over the lowest one.", "rev-vdW-DF2": [-0.04, 0.4, 9.5, 10.2, 10.8], "r²SCAN+rVV10": [-0.17, 0.31, 10.4, 11.0, 11.4], "optB88-vdW": [-0.02, 0.42, 9.2, 10.0, 10.6], "RPBE": [-0.08, 0.37, 9.7, 10.4, 10.9], "log10_prefactor": 13.7}, {"step": "ScI2* → ScI* + I*", "rev-vdW-DF2": [0.78, 0.81, 3.8, 5.3, 6.4], "r²SCAN+rVV10": [0.83, 0.9, 2.8, 4.5, 5.7], "optB88-vdW": [0.82, 0.83, 3.7, 5.2, 6.3], "RPBE": [0.8, 0.83, 3.6, 5.2, 6.2], "bonds_at_the_saddle": "Sc–I 4.44 Å", "log10_prefactor": 12.5}, {"step": "Al(CH3)* → Al* + CH3*", "times": "3", "rev-vdW-DF2": [0.27, 1.21, 1.0, 3.1, 4.7], "r²SCAN+rVV10": [0.29, 1.36, -0.7, 1.8, 3.5], "optB88-vdW": [0.29, 1.19, 1.2, 3.3, 4.8], "RPBE": [0.53, 1.39, -0.9, 1.6, 3.3], "bonds_at_the_saddle": "Al–C 3.01 Å", "log10_prefactor": 13.8}, {"step": "Al(CH3)2* + CH3* → Al(CH3)3*", "times": "6", "rev-vdW-DF2": [0.35, 0.57, 6.4, 7.5, 8.2], "r²SCAN+rVV10": [0.42, 0.58, 6.3, 7.3, 8.1], "optB88-vdW": [0.3, 0.56, 6.6, 7.6, 8.3], "RPBE": [0.28, 0.58, 6.3, 7.4, 8.1], "bonds_at_the_saddle": "Al–C 2.40 Å", "log10_prefactor": 12.5}, {"step": "Al(CH3)3* → Al(CH3)3(g)", "times": "6", "rev-vdW-DF2": [1.07, 1.07, 6.8, 8.6, 9.9], "r²SCAN+rVV10": [1.15, 1.15, 5.9, 7.9, 9.3], "optB88-vdW": [1.11, 1.11, 6.4, 8.3, 9.6], "RPBE": [0.2, 0.2, 13.0, 13.1, 13.1], "log10_prefactor": 18.1}, {"step": "ScI* → Sc* + I*", "note": "Its lowest proposed path had no saddle. Any further barrier is the height of a pose on that path over the lowest one.", "rev-vdW-DF2": [0.83, 0.87, 3.9, 5.6, 6.8], "r²SCAN+rVV10": [0.94, 1.0, 2.5, 4.5, 5.8], "optB88-vdW": [0.87, 0.9, 3.6, 5.4, 6.6], "RPBE": [0.92, 0.94, 3.1, 4.9, 6.2], "log10_prefactor": 13.2}, {"step": "Al(CH3)2* + I* → Al(CH3)2I*", "times": "3", "note": "Its lowest proposed path had no saddle. Any further barrier is the height of a pose on that path over the lowest one.", "rev-vdW-DF2": [0.35, 0.35, 9.3, 10.0, 10.5], "r²SCAN+rVV10": [0.41, 0.41, 8.7, 9.5, 10.1], "optB88-vdW": [0.3, 0.3, 9.8, 10.4, 10.9], "RPBE": [0.28, 0.28, 10.0, 10.5, 10.7], "log10_prefactor": 13.1}, {"step": "Al(CH3)2I* → Al(CH3)2I(g)", "times": "3", "rev-vdW-DF2": [1.56, 1.56, 1.7, 4.5, 6.3], "r²SCAN+rVV10": [1.6, 1.6, 1.2, 4.0, 6.0], "optB88-vdW": [1.6, 1.6, 1.3, 4.1, 6.0], "RPBE": [0.63, 0.63, 11.6, 12.6, 13.1], "log10_prefactor": 18.2}, {"step": "2 H* → H2*", "times": "6", "note": "Its top is the highest of several saddles.", "rev-vdW-DF2": [0.59, 1.05, 2.3, 4.3, 5.6], "r²SCAN+rVV10": [0.71, 1.14, 1.3, 3.5, 4.9], "optB88-vdW": [0.6, 1.1, 1.8, 3.8, 5.2], "RPBE": [0.52, 1.03, 2.5, 4.4, 5.8], "bonds_at_the_saddle": "H–H 1.01 Å", "log10_prefactor": 13.5}, {"step": "H2* → H2(g)", "times": "6", "rev-vdW-DF2": [0.28, 0.28, 11.8, 12.1, 12.3], "r²SCAN+rVV10": [0.3, 0.3, 11.5, 11.9, 12.2], "optB88-vdW": [0.27, 0.27, 11.9, 12.2, 12.4], "RPBE": [0.09, 0.09, 13.0, 13.1, 13.1], "log10_prefactor": 14.6}, {"step": "Sc* → Sc(s)", "reaction_energy_eV": {"rev-vdW-DF2": -0.43, "r²SCAN+rVV10": -0.4, "optB88-vdW": -0.45, "RPBE": -0.41}}, {"step": "1/3 Sc(s) + Al* → 1/3 Al3Sc(s)", "times": "3", "reaction_energy_eV": {"rev-vdW-DF2": -0.69, "r²SCAN+rVV10": -0.7, "optB88-vdW": -0.63, "RPBE": -0.69}}]}]}, "competing_reactions": {"fastest_steps_of_each_reactant_and_ligand": {"ScI3*": [{"step": "ScI3* → ScI2* + I*", "values": "as above"}, {"step": "AlH(CH3)2* + ScI3* → AlH(CH3)2I* + ScI2*", "note": "Its top is the highest of several saddles.", "rev-vdW-DF2": [0.94, 0.94, 2.9, 4.8, 6.0], "r²SCAN+rVV10": [1.01, 1.01, 2.2, 4.1, 5.5], "optB88-vdW": [0.89, 0.89, 3.4, 5.2, 6.4], "RPBE": [0.82, 0.9, 2.1, 3.8, 5.0], "bonds_at_the_saddle": "Sc–I 4.06 Å, Al–I 2.66 Å", "log10_prefactor": 13.0}, {"step": "Al(CH3)2* + ScI3* → Al(CH3)2I* + ScI2*", "note": "Its top is the highest of several saddles.", "rev-vdW-DF2": [0.99, 0.99, 2.6, 4.6, 5.9], "r²SCAN+rVV10": [1.05, 1.05, 2.0, 4.0, 5.5], "optB88-vdW": [0.98, 0.98, 2.7, 4.6, 6.0], "RPBE": [0.87, 0.87, 3.9, 5.6, 6.6], "bonds_at_the_saddle": "Sc–I 3.78 Å, Al–I 2.75 Å", "log10_prefactor": 13.2}, {"step": "ScI3* → ScI3(g)", "rev-vdW-DF2": [3.6, 3.6, -19.7, -13.2, -8.7], "r²SCAN+rVV10": [3.71, 3.71, -20.9, -14.2, -9.6], "optB88-vdW": [3.65, 3.65, -20.2, -13.7, -9.1], "RPBE": [2.21, 2.21, -4.9, -1.0, 1.7], "log10_prefactor": 18.4}], "AlH(CH3)2*": [{"step": "AlH(CH3)2* → Al(CH3)2* + H*", "values": "as above"}, {"step": "AlH(CH3)2* → AlH(CH3)* + CH3*", "values": "as above"}, {"step": "AlH(CH3)2* + ScI3* → AlH(CH3)2I* + ScI2*", "values": "as above"}, {"step": "AlH(CH3)2* → AlH(CH3)2(g)", "rev-vdW-DF2": [1.62, 1.62, 0.7, 3.6, 5.6], "r²SCAN+rVV10": [1.81, 1.81, -1.2, 2.0, 4.2], "optB88-vdW": [1.59, 1.59, 1.1, 3.9, 5.8], "RPBE": [0.89, 0.89, 8.6, 10.1, 11.1], "log10_prefactor": 17.9}], "CH3*": [{"step": "CH3* → CH2* + H*", "rev-vdW-DF2": [-0.32, 0.99, 3.8, 5.4, 6.5], "r²SCAN+rVV10": [-0.38, 1.02, 3.5, 5.1, 6.3], "optB88-vdW": [-0.34, 1.04, 3.2, 4.9, 6.1], "RPBE": [-0.17, 1.11, 2.5, 4.3, 5.6], "bonds_at_the_saddle": "C–H 1.59 Å", "log10_prefactor": 14.1}, {"step": "CH3* → CH3(g)", "rev-vdW-DF2": [2.17, 2.17, -5.7, -1.9, 0.8], "r²SCAN+rVV10": [2.07, 2.07, -4.6, -1.0, 1.6], "optB88-vdW": [2.15, 2.15, -5.4, -1.6, 1.0], "RPBE": [1.66, 1.66, -0.2, 2.7, 4.6], "log10_prefactor": 17.2}]}, "the_precursor_alone": {"about": "One dose and purge of the precursor on the clean face at 400 °C, in rev-vdW-DF2's simulation.", "gases_given_off_less_taken_up_per_nm2": {"ScI3(g)": -0.81, "[ScI3]2(g)": -0.71, "AlI(g)": 0.051}, "left_on_each_nm2": {"ScI3*": 2.2, "Al*": 0.24}, "one_of_its_routes": "ScI3(g) → ScI3*", "steps": [{"step": "ScI3(g) → ScI3*", "rev-vdW-DF2": [-3.6, 0.0, 0.7, 2.2, 3.2], "r²SCAN+rVV10": [-3.71, 0.0, 0.0, 1.7, 2.9], "optB88-vdW": [-3.65, 0.0, 0.3, 2.0, 3.0], "RPBE": [-2.21, 0.0, 3.1, 3.5, 3.5]}]}, "by_thermodynamics": {"about": "Each reactant's most favourable overall reaction by itself or with the film, whatever its rate, among the calculated solids and this network's gases, by rev-vdW-DF2's free energy at 300 °C.", "ScI3": {"reaction": "[ScI3]2(g) → 2 ScI3(s)", "electronic energy, and free energy at 200, 300 and 400 °C with each gas at 1 bar, in eV": {"rev-vdW-DF2": [-2.71, -1.58, -1.35, -1.13], "r²SCAN+rVV10": [-3.03, -1.89, -1.67, -1.45], "optB88-vdW": [-3.09, -1.95, -1.73, -1.51], "RPBE": [-0.22, 0.92, 1.15, 1.37]}, "agreement": "The functionals disagree on the sign at 300 °C, where they differ by up to 2.88 eV, or 195% of its mean size."}, "AlH(CH3)2": {"reaction": "5/9 Al3Sc(s) + AlH(CH3)2(g) → 2/3 Al4C3(s) + 5/9 ScH2(s) + 53/18 H2(g)", "electronic energy, and free energy at 200, 300 and 400 °C with each gas at 1 bar, in eV": {"rev-vdW-DF2": [-0.79, -1.8, -1.91, -2.03], "r²SCAN+rVV10": [-0.9, -1.91, -2.02, -2.13], "optB88-vdW": [-1.01, -2.03, -2.14, -2.25], "RPBE": [0.39, -0.63, -0.74, -0.85]}, "agreement": "The functionals agree on the sign at 300 °C, where they differ by up to 1.40 eV, or 82% of its mean size."}}, "decomposition_in_the_gas": {"method": "Single points in Gaussian bases in our DFT code, on PBE0-D3(BJ) structures, for the single steps that a search with the learned potential OrbMol-v2 found likeliest. Saddles have transition-state theory's rates, and bonds that break without one a ceiling, from rejoining at every collision. The rates are for 10 Pa of the vapour in 100 Pa of N2, and are forward ones alone, so less is lost where the products rejoin. Surfaces, chains and routes of several steps aren't counted, and can be far faster. Against 5 measured rates of silanes' and aluminium alkyls' eliminations at high pressure, the rates were off by a mean factor of 18.1 in ωB97M-V, 19.8 in PBE0-D3(BJ) and 86.0 in r²SCAN-D4. As free-energy barriers, in ωB97M-V, 8 differences between them of over 0.2 eV (0.68 on average) were 29% off, and 100% had the right sign. So ωB97M-V missed our pass mark (tenfold, with differences under 50% off and 85% right in sign). No transition metal's rate was checked, nor the slowing at low pressure. These rates aren't in the simulation.", "ScI3": {"no_result": "It isn't given here."}, "AlH(CH3)2": {"fastest_at_400_°C": "AlH(CH3)2 → AlH(CH3) + CH3", "log10 of a ceiling on the calculated channels' forward rate per second at 200, 300 and 400 °C": {"ωB97M-V": [-20.9, -14.0, -9.5], "PBE0-D3(BJ)": [-19.9, -12.5, -7.8], "r²SCAN-D4": [-18.8, -11.5, -6.9], "ωB97M(2)": [-21.1, -13.9, -9.3], "CCSD(T)": [-20.2, -13.2, -8.7]}, "notes_on_the_results": {"doubts": ["The splitting of Al2H2(CH3)4 or Al3H3(CH3)6 isn't counted as decomposition. In ωB97M-V, under 0.1% of the formula units in 10 Pa are single AlH(CH3)2 at 100 °C, and 99.9% at 400 °C. The total lacks their reactions with each other, and the oligomers' own channels."]}}}}, "simulated_growth": {"about": "Simulated every 25 °C. Growth is the metal's atoms a nm² in the last cycle, and counts from 0.15. It's unlimited, as in chemical vapour deposition, if it's over 30 or if a dose of the precursor by itself still deposits over a quarter as much after 200 to 1,900 s of it, on the shared steps, which lack any traps or routes that this cycle's add. That deposit may then still be changing, by tenfold or more. What one reactant deposits otherwise is named at about that share, and etching is a net loss of the metal. Such rates assume an endless supply of gas. Self-limited growth needn't be saturated, since the cycle may clear the residues that stop a reactant by itself. A window is where growth is self-limited, the metal's share of the deposit is within 9 at.% of the film's, the precursor doesn't go on depositing with its residues, and no foreign solid is named. One is named only if it's favoured at the end of every dose (in unlimited growth, of the precursor's), among the elements and the incomplete set of compounds, nearly all binary, that were calculated. The face also has to hold over one atom a nm² of each of its foreign elements, even if only in whole ligands, so a solid may be favoured within a window too. Of several, the one that gains most for each of its atoms is named, though another may be more stable. All four functionals put every checked deposition from a halide, a carbonyl or RuO4 too far uphill, by about half of its enthalpy's mean size, so a lack of growth, or etching, may be false even where they agree.", "doubt": "In rev-vdW-DF2 ScI3's dose is over 10,000 times its vapour pressure at 50 to 325 °C, so it would probably just condense there. The model doesn't let it, so any growth there may be false.", "rev-vdW-DF2": {"outcomes": {"50 °C": "no growth of Al3Sc", "75 °C": "no growth of Al3Sc, with solid Al4C3 favoured", "100 °C": "no growth of Al3Sc, with solid Al4C3 favoured; the co-reactant by itself, from the clean face, goes on depositing its own metal", "125 to 175 °C": "the cycles deposit an excess of the co-reactant's metal, with solid C favoured; the co-reactant by itself, from the clean face, goes on depositing its own metal", "200 °C": "the cycles deposit an excess of the co-reactant's metal, off the film's composition, with solid C favoured; the co-reactant by itself, from the clean face, goes on depositing its own metal", "225 to 650 °C": "the cycles deposit an excess of the co-reactant's metal, with solid C favoured; the co-reactant by itself, from the clean face, goes on depositing its own metal"}, "°C": [100, 150, 200, 250, 300, 350, 400], "Sc in a cycle": [0, 0.066, 0.15, 0.0085, 0.0065, 0.015, 0.0058], "Al in a cycle": [0.8, 26, 670, 9800, 81000, 330000, 600000], "Sc from the precursor alone": [0, 0, 0, 0, 0, 0, 0], "atoms from AlH(CH3)2 alone, in one dose after a long exposure of the clean face": [0.54, 25, 670, 9800, 81000, 330000, 600000], "still_changing_in_the_last_cycle": "150 °C", "at_100_°C_where_the_cycles_give_no_growth": {"left_on_each_nm2": {"Al*": 14, "Al(CH3)*": 7.2, "ScI3*": 1.3, "ScI2*": 1.2}, "most_limiting_step": "None was confirmed. Making ScHI2* + H* → ScI2* + H2* ten times faster both ways raises the growth a few cycles later from 0.0022 to 0.0037, the most of 16 tried that pile up no residue, but that gain fades. Over the last 20 of 200 more cycles the mean growth is 0.0036 with that haste, and 0.0028 without. No other step was followed so long."}}, "r²SCAN+rVV10": {"outcomes": {"50 °C": "no growth of Al3Sc", "75 to 125 °C": "no growth of Al3Sc, with solid Al4C3 favoured", "150 °C": "no growth of Al3Sc, with solid C favoured; the co-reactant by itself, from the clean face, goes on depositing its own metal", "175 to 450 °C": "the cycles deposit an excess of the co-reactant's metal, with solid C favoured; the co-reactant by itself, from the clean face, goes on depositing its own metal", "475 to 625 °C": "the cycles deposit an excess of the co-reactant's metal, off the film's composition, with solid C favoured; the co-reactant by itself, from the clean face, goes on depositing its own metal", "650 °C": "the cycles deposit an excess of the co-reactant's metal, off the film's composition, with solid C favoured; a dose converts or removes nearly all of the main solid within reach, so the amounts may depend on that assumed depth; the co-reactant by itself, from the clean face, goes on depositing its own metal"}, "°C": [100, 150, 200, 250, 300, 350, 400], "Sc in a cycle": [0, 0.012, 0, 0.074, 0.013, 0.043, 0.041], "Al in a cycle": [0, 0.86, 20, 360, 4200, 36000, 220000], "Sc from the precursor alone": [0, 0, 0, 0, 0, 0, 0], "atoms from AlH(CH3)2 alone, in one dose after a long exposure of the clean face": [0, 0.59, 20, 360, 4200, 36000, 220000], "at_150_°C_where_the_cycles_give_no_growth": {"left_on_each_nm2": {"Al*": 14, "Al(CH3)*": 8.0, "ScI3*": 2.1, "H*": 0.32}, "most_limiting_step": "Al(CH3)2* + ScI3* → Al(CH3)2I* + ScI2*, in the dose and purge of AlH(CH3)2. Its barrier on the bare face is 1.05 eV. Made ten times faster both ways, it raises the growth a few cycles later from 0.012 to 0.05, the most of 24 tried that pile up no residue. Over the last 20 of 200 more cycles the mean growth is 0.05 with that haste, and 0.011 without."}}, "optB88-vdW": {"outcomes": {"50 °C": "no growth of Al3Sc", "75 °C": "no growth of Al3Sc, with solid Al4C3 favoured", "100 °C": "no growth of Al3Sc, with solid Al4C3 favoured; the co-reactant by itself, from the clean face, goes on depositing its own metal", "125 to 150 °C": "the cycles deposit an excess of the co-reactant's metal, with solid Al4C3 favoured; the co-reactant by itself, from the clean face, goes on depositing its own metal", "175 °C": "the cycles deposit an excess of the co-reactant's metal, with solid C favoured; the co-reactant by itself, from the clean face, goes on depositing its own metal", "200 °C": "the cycles deposit an excess of the co-reactant's metal, off the film's composition, with solid C favoured; the co-reactant by itself, from the clean face, goes on depositing its own metal", "225 to 650 °C": "the cycles deposit an excess of the co-reactant's metal, with solid C favoured; the co-reactant by itself, from the clean face, goes on depositing its own metal"}, "°C": [100, 150, 200, 250, 300, 350, 400], "Sc in a cycle": [0, 0.054, 0.23, 0.012, 0.017, 0.03, 0.022], "Al in a cycle": [0.74, 36, 820, 8600, 38000, 87000, 130000], "Sc from the precursor alone": [0, 0, 0, 0, 0, 0, 0], "atoms from AlH(CH3)2 alone, in one dose after a long exposure of the clean face": [0.61, 31, 780, 8600, 38000, 87000, 130000], "at_100_°C_where_the_cycles_give_no_growth": {"left_on_each_nm2": {"Al*": 14, "Al(CH3)*": 6.8, "ScI3*": 2.1, "H*": 0.76}, "most_limiting_step": "ScI2* → ScI* + I*, in the dose and purge of AlH(CH3)2. Its barrier on the bare face is 0.83 eV. Made ten times faster both ways, it raises the growth a few cycles later from 0.00012 to 0.0011, the most of 23 tried that pile up no residue. Over the last 20 of 200 more cycles the mean growth is 0.0022 with that haste, and 0.00041 without."}}, "RPBE": {"outcomes": {"50 to 75 °C": "no growth of Al3Sc", "100 to 125 °C": "no growth of Al3Sc, with solid Sc4C3 favoured", "150 to 175 °C": "growth, off the film's composition, with solid Sc4C3 favoured; the co-reactant by itself, from the clean face, goes on depositing its own metal", "200 °C": "growth, off the film's composition, with solid C favoured; the co-reactant by itself, from the clean face, goes on depositing its own metal", "225 to 325 °C": "the cycles deposit an excess of the co-reactant's metal, off the film's composition, with solid C favoured; the co-reactant by itself, from the clean face, goes on depositing its own metal", "350 to 650 °C": "the cycles deposit an excess of the co-reactant's metal, off the film's composition, with solid C favoured; a dose converts or removes nearly all of the main solid within reach, so the amounts may depend on that assumed depth; the co-reactant by itself, from the clean face, goes on depositing its own metal"}, "°C": [100, 150, 200, 250, 300, 350, 400], "Sc in a cycle": [0.032, 0.59, 2.1, 0.44, 0.39, 2.8, 5.0], "Al in a cycle": [0, 0.38, 11, 120, 1000, 2400, 5100], "Sc from the precursor alone": [0, 0, 0, 0, 0, 0, 0], "atoms from AlH(CH3)2 alone, in one dose after a long exposure of the clean face": [0, 0.26, 11, 120, 1000, 2400, 5100], "earlier_cycles_that_did_grow_where_the_last_doesn't,_if_ten_or_more": {"125 °C": 42}, "at_125_°C_where_the_cycles_give_no_growth": {"left_on_each_nm2": {"Al(CH3)*": 6.9, "ScI3*": 1.4, "ScI2*": 0.8}}}, "rev-vdW-DF2, if every adsorbate crowds every other": {"50 to 75 °C": "no growth of Al3Sc", "100 °C": "no growth of Al3Sc; the co-reactant by itself, from the clean face, goes on depositing its own metal", "125 °C": "no growth of Al3Sc, with solid Al4C3 favoured; the co-reactant by itself, from the clean face, goes on depositing its own metal", "150 to 175 °C": "the cycles deposit an excess of the co-reactant's metal; the co-reactant by itself, from the clean face, goes on depositing its own metal", "200 °C": "the cycles deposit an excess of the co-reactant's metal, off the film's composition; the co-reactant by itself, from the clean face, goes on depositing its own metal", "225 to 400 °C": "the cycles deposit an excess of the co-reactant's metal, off the film's composition, with solid C favoured; the co-reactant by itself, from the clean face, goes on depositing its own metal", "425 to 650 °C": "the cycles deposit an excess of the co-reactant's metal, off the film's composition, with solid C favoured; a dose converts or removes nearly all of the main solid within reach, so the amounts may depend on that assumed depth; the co-reactant by itself, from the clean face, goes on depositing its own metal"}, "rev-vdW-DF2, if a metal atom can join or leave the film with one halogen, as at a kink": {"50 °C": "no growth of Al3Sc", "75 °C": "no growth of Al3Sc, with solid Al4C3 favoured", "100 °C": "no growth of Al3Sc, with solid Al4C3 favoured; the co-reactant by itself, from the clean face, goes on depositing its own metal", "125 to 175 °C": "the cycles deposit an excess of the co-reactant's metal, with solid C favoured; the co-reactant by itself, from the clean face, goes on depositing its own metal", "200 °C": "the cycles deposit an excess of the co-reactant's metal, off the film's composition, with solid C favoured; the co-reactant by itself, from the clean face, goes on depositing its own metal", "225 to 650 °C": "the cycles deposit an excess of the co-reactant's metal, with solid C favoured; the co-reactant by itself, from the clean face, goes on depositing its own metal"}}, "one_simulated_cycle": {"about": "Cycle 100 of rev-vdW-DF2's simulation at 200 °C, on each nm². Only the largest amounts are given.", "doses": [{"dose": "ScI3", "gases_given_off_less_taken_up": {"H2(g)": 0.71, "C2H2(g)": 0.37, "[ScI3]2(g)": -0.084, "Al(CH3)3(g)": 0.0097, "ScI3(g)": 0.0061}, "left_after_its_purge": {"Al*": 14, "C2*": 6.0, "Al(CH3)*": 3.4, "C*": 0.41, "C2H2*": 0.2, "ScI3*": 0.16}, "change_in_solids": {}}, {"dose": "AlH(CH3)2", "gases_given_off_less_taken_up": {"AlH(CH3)2(g)": -2000, "Al(CH3)3(g)": 1300, "H2(g)": 1000, "CH4(g)": 6.3, "[AlH(CH3)2]2(g)": -3.3, "C2H4(g)": 0.66, "Al(CH3)2I(g)": 0.46}, "left_after_its_purge": {"Al*": 14, "C2*": 5.4, "Al(CH3)*": 3.4, "C2H2*": 0.97, "C*": 0.41, "CH2*": 0.27}, "change_in_solids": {"Al(s)": 670, "Al3Sc(s)": 0.15}}]}, "simulated_window_up_to_400_°C": {"rev-vdW-DF2": "none", "r²SCAN+rVV10": "none", "optB88-vdW": "none", "RPBE": "none", "agreement": "No functional has one.", "rev-vdW-DF2, if every adsorbate crowds every other": "none", "rev-vdW-DF2, if a metal atom can join or leave the film with one halogen, as at a kink": "none"}}